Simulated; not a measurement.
{"material": "Cu₃Sn with Bi on 5 of 10 Sn sites", "family": "alloyed compounds of solder joints and wire bonds", "design": {"compound": "Cu3Sn", "pad_additive": "none", "pad_percent": 30, "solder_additive": "Bi", "solder_percent": 50}, "formula": "Cu6SnBi", "started_from": "a measured structure of the plain compound (Müller and Lidin, Acta Crystallographica B, 2014; Crystallography Open Database 2310774)", "space_group_of_that_start": "Cmcm", "method": "r²SCAN, at 0 K, with the cell and atoms relaxed and without spin–orbit coupling", "check_against_measurements": {"summary": "For plain compounds the change of volume passed its check against diffraction, where differences between two missed by 1.6 percentage points (root mean square, 106 crystals), or 2.1 for those of Fe and Co (19). So did an additive's effect on it in alloys without Fe or Co, missing by 0.8 in 10 series. The heat was compared with calorimetry on 52 crystals, and on 11 additions, whose effects it missed by 3.7 kJ for each mole of atoms, against a bar of 2.5, and the energy above rivals is unchecked.", "properties": {"change of volume": {"bar": "missed, with an error in an additive's effect of 1.01 percentage points in alloys with Fe or Co, the only ones that missed, against a bar of 1 and 1.7 for predicting no change", "least_change_taken_as_resolved": "2.2 percentage points"}, "heat of reaction": {"bar": "missed, with an error in a change of 11 kJ for each mole of atoms, against a bar of 8 and 27 for predicting no change", "least_change_taken_as_resolved": "11.1 kJ/mol of atoms"}}}, "warnings": "The compound is in the lowest of the ordered structures that were tried, which isn't always the one that is known, and it may form only when hot or under pressure. Most measured compounds of Cu, Ni, Fe and Co give out more heat than is calculated, so a positive heat needn't mean that one doesn't form. The rivals are the elements and a list of binary compounds, calculated in the same way, with no solid solutions or ternary compounds. Phonons aren't tested.", "volume_change_on_forming_from_the_solid_elements_percent": -9.45, "heat_of_formation_kJ_per_mole_of_atoms": 9.64, "energy_above_its_rivals_kJ_per_mole_of_atoms": 10.89, "rivals_lowest_mixture_by_shares_of_the_atoms": {"Cu": 0.625, "Bi": 0.125, "CuSn": 0.25}, "largest_move_of_an_atom_on_relaxing_angstrom": 0.6, "largest_strain_of_the_cells_shape_percent": 6.8, "passes_the_test_of_stability": false, "test_of_stability": "On relaxing, no atom moves by over 0.6 Å and the cell's shape strains by at most 12%. The crystal also lies at most 5 kJ for each mole of atoms above its rivals, or, if the compound without additives already lies above its own rivals, at most 5 kJ more than that.", "volume_cubic_angstrom_per_atom": 15.061, "density_g_per_cm3": 9.771, "structure_before_relaxing": {"cell_angstrom": [[4.4022, 0.0, 0.0], [0.0, 2.8041, 24.2765], [0.0, -2.8041, 24.2765]], "symbols": ["Cu", "Cu", "Cu", "Cu", "Cu", "Cu", "Cu", "Cu", "Cu", "Cu", "Cu", "Cu", "Cu", "Cu", "Cu", "Cu", "Cu", "Cu", "Cu", "Cu", "Cu", "Cu", "Cu", "Cu", "Cu", "Cu", "Cu", "Cu", "Cu", "Cu", "Bi", "Sn", "Sn", "Sn", "Bi", "Bi", "Bi", "Sn", "Sn", "Bi"], "fractional_positions": [[0.0, 0.9691, 0.9691], [0.5, 0.0309, 0.0309], [0.0, 0.8696, 0.8696], [0.5, 0.1304, 0.1304], [0.0, 0.7692, 0.7692], [0.5, 0.2308, 0.2308], [0.0, 0.6692, 0.6692], [0.5, 0.3308, 0.3308], [0.0, 0.5686, 0.5686], [0.5, 0.4314, 0.4314], [0.0, 0.7775, 0.2545], [0.5, 0.2225, 0.7455], [0.5, 0.7455, 0.2225], [0.0, 0.2545, 0.7775], [0.0, 0.1693, 0.6625], [0.5, 0.8307, 0.3375], [0.5, 0.3375, 0.8307], [0.0, 0.6625, 0.1693], [0.0, 0.0683, 0.5631], [0.5, 0.9317, 0.4369], [0.5, 0.4369, 0.9317], [0.0, 0.5631, 0.0683], [0.0, 0.968, 0.464], [0.5, 0.032, 0.536], [0.5, 0.536, 0.032], [0.0, 0.464, 0.968], [0.0, 0.8673, 0.3651], [0.5, 0.1327, 0.6349], [0.5, 0.6349, 0.1327], [0.0, 0.3651, 0.8673], [0.0, 0.4662, 0.4662], [0.5, 0.5338, 0.5338], [0.0, 0.3662, 0.3662], [0.5, 0.6338, 0.6338], [0.0, 0.2661, 0.2661], [0.5, 0.7339, 0.7339], [0.0, 0.1663, 0.1663], [0.5, 0.8337, 0.8337], [0.0, 0.0668, 0.0668], [0.5, 0.9332, 0.9332]]}, "structure_after_relaxing": {"cell_angstrom": [[4.2294, 0.0, -0.0], [-0.0, 2.7414, 25.9803], [-0.0, -2.7414, 25.9803]], "symbols": ["Cu", "Cu", "Cu", "Cu", "Cu", "Cu", "Cu", "Cu", "Cu", "Cu", "Cu", "Cu", "Cu", "Cu", "Cu", "Cu", "Cu", "Cu", "Cu", "Cu", "Cu", "Cu", "Cu", "Cu", "Cu", "Cu", "Cu", "Cu", "Cu", "Cu", "Bi", "Sn", "Sn", "Sn", "Bi", "Bi", "Bi", "Sn", "Sn", "Bi"], "fractional_positions": [[-0.0, 0.98002, 0.98002], [0.5, 0.0327, 0.0327], [-0.0, 0.86984, 0.86984], [0.5, 0.12127, 0.12127], [-0.0, 0.78067, 0.78067], [0.5, 0.22028, 0.22028], [-0.0, 0.66916, 0.66916], [0.5, 0.33239, 0.33239], [-0.0, 0.56828, 0.56828], [0.5, 0.42112, 0.42112], [-0.0, 0.77923, 0.26097], [0.5, 0.2262, 0.7549], [0.5, 0.7549, 0.2262], [0.0, 0.26097, 0.77923], [0.0, 0.16254, 0.66036], [0.5, 0.8169, 0.34833], [0.5, 0.34833, 0.8169], [0.0, 0.66036, 0.16254], [0.0, 0.08436, 0.55422], [0.5, 0.91029, 0.45491], [0.5, 0.45491, 0.91029], [-0.0, 0.55422, 0.08436], [0.0, 0.96257, 0.45891], [0.5, 0.0431, 0.53799], [0.5, 0.53799, 0.0431], [-0.0, 0.45891, 0.96257], [-0.0, 0.85023, 0.37272], [0.5, 0.11809, 0.64654], [0.5, 0.64654, 0.11809], [-0.0, 0.37272, 0.85023], [-0.0, 0.46495, 0.46495], [0.5, 0.53532, 0.53532], [0.0, 0.36644, 0.36644], [0.5, 0.63292, 0.63292], [0.0, 0.26498, 0.26498], [0.5, 0.73607, 0.73607], [0.0, 0.16114, 0.16114], [0.5, 0.83535, 0.83535], [0.0, 0.06718, 0.06718], [0.5, 0.93656, 0.93656]]}, "additives_sites": "One ordered arrangement, the lowest that the learned potential PET-MAD found on relaxing candidates. It also gave the starting volume.", "unused_percentage": "Where the design's additive is \"none\", nothing is added, and the percentage beside it has no effect.", "run_times": ["search of arrangements with the learned potential PET-MAD (40 atoms): 174 s on 16 vCPUs (AMD EPYC).", "r²SCAN relaxation of the cell, 2 runs (40 atoms): 1,309 to 4,473 s each on 16 vCPUs (AMD EPYC).", "r²SCAN bands in the DFT code (40 atoms): 300 s on 16 vCPUs (AMD EPYC)."]}